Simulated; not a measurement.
{"formula": "ZnMnTe2", "space_group": "P-4m2", "property": "altermagnetism and spin splitting", "method": {"name": "r²SCAN+rVV10", "program": "dft", "known_error": "Its classing of a given order agreed with a second analysis for all 137 antiferromagnets in our tests, so it is as sure as the calculated order and structure."}, "notes": ["In the calculated order, spins are opposed in all of the Mn–Mn pairs at 4.34 Å and in none at 6.14 Å. The real crystal's pattern can be another.", "The values leave out spin–orbit coupling.", "The remaining notes are on the crystal's structure and ground state.", "Without a U, the gap in r²SCAN+rVV10 of a compound with moments on an open d shell can be several times too narrow.", "With spin–orbit coupling a gap in r²SCAN+rVV10 is usually too narrow, so it needn't be nearer the real one than the gap without.", "r²SCAN+rVV10 can choose the wrong magnetic order, or give one to a crystal that really has none."], "values": {"is_altermagnet": false, "largest_spin_moment_within_a_sphere_μB": 4.31}, "structure": {"cell": {"a": 4.34, "c": 6.246}, "sites": [["Zn", "1a", 0, 0, 0], ["Mn", "1c", 0.5, 0.5, 0.5], ["Te", "2g", 0, 0.5, 0.2419]], "relaxed_in": "r²SCAN+rVV10", "starting_structure": "a calculated one from the Materials Project"}, "ground_state": {"method": "r²SCAN+rVV10", "program": "dft", "energy_above_hull_meV_per_atom": 21, "magnetic_order": "antiferromagnetic"}, "notes_on_the_results": {"notes": ["It isn't an altermagnet, since a translation takes one spin's atoms to the other's, which makes the two spins' bands the same at every k-point. None of the orders that were searched is one."]}}